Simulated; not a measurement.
{"series": "Wet etching by H₃PO₄, with 3 further water molecules: SiOH with three bridges to a siloxane cage", "what_changes": "the cage", "about": "These values are gathered from the members' own records, and the series may have further members that aren't given here. A pair of members is compared in the methods that have both. The methods disagree on it if two put it in opposite orders, each by more than any stated margin, and it's otherwise too close to tell if one is within that margin. Signs are counted likewise. A percentage is null where the mean size is within the margin. Agreement between methods doesn't show that they're right.", "quantities": [{"quantity": "the free-energy barrier at 25 °C, in kJ/mol, as the largest rise from the separate reactants, their complex or an intermediate", "methods_and_checks": ["Each cluster is a free molecule, whose name gives the bond that breaks after a dash, or as atoms 1 and 2 of its SMILES, and one step's rate isn't a film's etch rate. The functionals' values are def2-TZVPD single points by PySCF 2.15.1, in SMD water unless another continuum is named, on B3LYP-D4's structures, which a learned potential proposed, and with B3LYP-D4's vibrations. Any CCSD(T) is Psi4 1.11's DLPNO, with MP2's correction to the basis limit and ωB97M-V's solvation. The separate reactants are the cluster alone, and the etchant with its waters, each at 1 mol/L but for water, which is pure. Every method's barrier is along the path whose top is the lowest found by ωB97M-V, though it may start from a minimum beside that path, and every method's highest free energy is on that same path, which needn't be the lowest by the other methods. These calculations missed their check against measurements. ωB97M-V's barriers are 13 kJ/mol (17%) off on average for molecules in water, and order 49 of 53 clearly different pairs rightly, but its differences are about as far off as the measured ones are large. Against films' etch rates it's 27 kJ/mol (30%) off for Si, Ge and their compounds, and 44 (54%) too low for metals' oxides. It orders only 24 of 35 clear pairs of films rightly, and wrongly makes nitride faster than silica in dilute HF, and Ge slower than Si in H₂O₂."], "members": [{"member": "Si(OH)–O at a corner of the cage Si₄O₆, whose other corners bear H", "note": "Associative.", "ωB97M-V": 58.3, "PBE0-D3(BJ)": 48.5, "r²SCAN-D4": 43.2, "LC-ωPBE-D3(BJ)": 53.7, "ωB97M-V in C-PCM": 60.0}, {"member": "Si(OH)–O at a corner of the prism Si₆O₉, on the edge between its two triangles, whose other corners bear H", "note": "Associative.", "ωB97M-V": 86.8, "PBE0-D3(BJ)": 84.4, "r²SCAN-D4": 78.0, "LC-ωPBE-D3(BJ)": 82.3, "ωB97M-V in C-PCM": 86.0}, {"member": "Si(OH)–O at a bridgehead of the cage Si(OSiH₂O)₃SiH", "note": "Associative.", "ωB97M-V": 72.6, "PBE0-D3(BJ)": 70.2, "r²SCAN-D4": 65.6, "LC-ωPBE-D3(BJ)": 66.5, "ωB97M-V in C-PCM": 78.5}, {"member": "Si(OH)–O at a corner of the cube Si₈O₁₂, whose other corners bear H", "note": "Associative.", "ωB97M-V": 81.2, "PBE0-D3(BJ)": 80.6, "r²SCAN-D4": 73.7, "LC-ωPBE-D3(BJ)": 75.1, "ωB97M-V in C-PCM": 83.8}], "agreement": {"margin": 4.0, "all methods": {"on_each_member's_sign": {"agree": 4, "disagree": 0}, "on_each_pair's_order": {"agree": 5, "disagree": 0, "too_close_to_tell": 1}}, "PBE0-D3(BJ) against ωB97M-V": {"on_each_member's_sign": {"agree": 4, "disagree": 0}, "on_each_pair's_order": {"agree": 5, "disagree": 0, "too_close_to_tell": 1}, "mean_difference": -3.8, "mean_absolute_difference_as_percent_of_the_mean_size": 5.1, "mean_absolute_difference_in_changes_between_members_as_percent_of_their_mean_size": 29.3}, "r²SCAN-D4 against ωB97M-V": {"on_each_member's_sign": {"agree": 4, "disagree": 0}, "on_each_pair's_order": {"agree": 6, "disagree": 0}, "mean_difference": -9.6, "mean_absolute_difference_as_percent_of_the_mean_size": 12.8, "mean_absolute_difference_in_changes_between_members_as_percent_of_their_mean_size": 27.2}, "LC-ωPBE-D3(BJ) against ωB97M-V": {"on_each_member's_sign": {"agree": 4, "disagree": 0}, "on_each_pair's_order": {"agree": 6, "disagree": 0}, "mean_difference": -5.32, "mean_absolute_difference_as_percent_of_the_mean_size": 7.1, "mean_absolute_difference_in_changes_between_members_as_percent_of_their_mean_size": 6.7}, "ωB97M-V in C-PCM against ωB97M-V": {"on_each_member's_sign": {"agree": 4, "disagree": 0}, "on_each_pair's_order": {"agree": 5, "disagree": 0, "too_close_to_tell": 1}, "mean_difference": 2.35, "mean_absolute_difference_as_percent_of_the_mean_size": 3.7, "mean_absolute_difference_in_changes_between_members_as_percent_of_their_mean_size": 22.3}}}, {"quantity": "the path's highest free energy above the separate reactants at 25 °C, in kJ/mol", "methods_and_checks": ["Each cluster is a free molecule, whose name gives the bond that breaks after a dash, or as atoms 1 and 2 of its SMILES, and one step's rate isn't a film's etch rate. The functionals' values are def2-TZVPD single points by PySCF 2.15.1, in SMD water unless another continuum is named, on B3LYP-D4's structures, which a learned potential proposed, and with B3LYP-D4's vibrations. Any CCSD(T) is Psi4 1.11's DLPNO, with MP2's correction to the basis limit and ωB97M-V's solvation. The separate reactants are the cluster alone, and the etchant with its waters, each at 1 mol/L but for water, which is pure. Every method's barrier is along the path whose top is the lowest found by ωB97M-V, though it may start from a minimum beside that path, and every method's highest free energy is on that same path, which needn't be the lowest by the other methods. These calculations missed their check against measurements. ωB97M-V's barriers are 13 kJ/mol (17%) off on average for molecules in water, and order 49 of 53 clearly different pairs rightly, but its differences are about as far off as the measured ones are large. Against films' etch rates it's 27 kJ/mol (30%) off for Si, Ge and their compounds, and 44 (54%) too low for metals' oxides. It orders only 24 of 35 clear pairs of films rightly, and wrongly makes nitride faster than silica in dilute HF, and Ge slower than Si in H₂O₂."], "members": [{"member": "Si(OH)–O at a corner of the cage Si₄O₆, whose other corners bear H", "ωB97M-V": 58.3, "PBE0-D3(BJ)": 48.5, "r²SCAN-D4": 43.2, "LC-ωPBE-D3(BJ)": 53.7, "ωB97M-V in C-PCM": 60.0}, {"member": "Si(OH)–O at a corner of the prism Si₆O₉, on the edge between its two triangles, whose other corners bear H", "ωB97M-V": 86.8, "PBE0-D3(BJ)": 84.4, "r²SCAN-D4": 78.0, "LC-ωPBE-D3(BJ)": 82.3, "ωB97M-V in C-PCM": 86.0}, {"member": "Si(OH)–O at a bridgehead of the cage Si(OSiH₂O)₃SiH", "ωB97M-V": 72.6, "PBE0-D3(BJ)": 70.2, "r²SCAN-D4": 65.6, "LC-ωPBE-D3(BJ)": 66.5, "ωB97M-V in C-PCM": 78.5}, {"member": "Si(OH)–O at a corner of the cube Si₈O₁₂, whose other corners bear H", "ωB97M-V": 81.2, "PBE0-D3(BJ)": 80.6, "r²SCAN-D4": 73.7, "LC-ωPBE-D3(BJ)": 75.1, "ωB97M-V in C-PCM": 83.8}], "agreement": {"margin": 4.0, "all methods": {"on_each_member's_sign": {"agree": 4, "disagree": 0}, "on_each_pair's_order": {"agree": 5, "disagree": 0, "too_close_to_tell": 1}}, "PBE0-D3(BJ) against ωB97M-V": {"on_each_member's_sign": {"agree": 4, "disagree": 0}, "on_each_pair's_order": {"agree": 5, "disagree": 0, "too_close_to_tell": 1}, "mean_difference": -3.8, "mean_absolute_difference_as_percent_of_the_mean_size": 5.1, "mean_absolute_difference_in_changes_between_members_as_percent_of_their_mean_size": 29.3}, "r²SCAN-D4 against ωB97M-V": {"on_each_member's_sign": {"agree": 4, "disagree": 0}, "on_each_pair's_order": {"agree": 6, "disagree": 0}, "mean_difference": -9.6, "mean_absolute_difference_as_percent_of_the_mean_size": 12.8, "mean_absolute_difference_in_changes_between_members_as_percent_of_their_mean_size": 27.2}, "LC-ωPBE-D3(BJ) against ωB97M-V": {"on_each_member's_sign": {"agree": 4, "disagree": 0}, "on_each_pair's_order": {"agree": 6, "disagree": 0}, "mean_difference": -5.32, "mean_absolute_difference_as_percent_of_the_mean_size": 7.1, "mean_absolute_difference_in_changes_between_members_as_percent_of_their_mean_size": 6.7}, "ωB97M-V in C-PCM against ωB97M-V": {"on_each_member's_sign": {"agree": 4, "disagree": 0}, "on_each_pair's_order": {"agree": 5, "disagree": 0, "too_close_to_tell": 1}, "mean_difference": 2.35, "mean_absolute_difference_as_percent_of_the_mean_size": 3.7, "mean_absolute_difference_in_changes_between_members_as_percent_of_their_mean_size": 22.3}}}, {"quantity": "the free energy of the whole reaction with the neutral reagent, between separate molecules with no explicit water at 25 °C, in kJ/mol", "methods_and_checks": ["Each cluster is a free molecule, whose name gives the bond that breaks after a dash, or as atoms 1 and 2 of its SMILES, and one step's rate isn't a film's etch rate. The functionals' values are def2-TZVPD single points by PySCF 2.15.1, in SMD water unless another continuum is named, on B3LYP-D4's structures, which a learned potential proposed, and with B3LYP-D4's vibrations. Any CCSD(T) is Psi4 1.11's DLPNO, with MP2's correction to the basis limit and ωB97M-V's solvation. The separate reactants are the cluster alone, and the etchant with its waters, each at 1 mol/L but for water, which is pure.", "Against eight measured equilibria, ωB97M-V's net reactions are 28 kJ/mol (109%) too favourable for the four in which HF replaces a borate's OH, and 6 (47%) off on average for the rest."], "members": [{"member": "Si(OH)–O at a corner of the cage Si₄O₆, whose other corners bear H", "ωB97M-V": -49.3, "PBE0-D3(BJ)": -56.6, "r²SCAN-D4": -57.9, "LC-ωPBE-D3(BJ)": -52.5, "CCSD(T)": -52.6, "ωB97M-V in C-PCM": -51.7}, {"member": "Si(OH)–O at a corner of the prism Si₆O₉, on the edge between its two triangles, whose other corners bear H", "ωB97M-V": 24.6, "PBE0-D3(BJ)": 17.5, "r²SCAN-D4": 18.5, "LC-ωPBE-D3(BJ)": 22.8, "ωB97M-V in C-PCM": 26.4}, {"member": "Si(OH)–O at a bridgehead of the cage Si(OSiH₂O)₃SiH", "ωB97M-V": 17.3, "PBE0-D3(BJ)": 12.4, "r²SCAN-D4": 13.5, "LC-ωPBE-D3(BJ)": 14.3, "ωB97M-V in C-PCM": 21.1}, {"member": "Si(OH)–O at a corner of the cube Si₈O₁₂, whose other corners bear H", "ωB97M-V": 27.2, "PBE0-D3(BJ)": 20.6, "r²SCAN-D4": 21.9, "LC-ωPBE-D3(BJ)": 24.0, "ωB97M-V in C-PCM": 28.9}], "agreement": {"margin": 4.0, "all methods": {"on_each_member's_sign": {"agree": 4, "disagree": 0}, "on_each_pair's_order": {"agree": 5, "disagree": 0, "too_close_to_tell": 1}}, "PBE0-D3(BJ) against ωB97M-V": {"on_each_member's_sign": {"agree": 4, "disagree": 0}, "on_each_pair's_order": {"agree": 5, "disagree": 0, "too_close_to_tell": 1}, "mean_difference": -6.48, "mean_absolute_difference_as_percent_of_the_mean_size": 21.9, "mean_absolute_difference_in_changes_between_members_as_percent_of_their_mean_size": 3.3}, "r²SCAN-D4 against ωB97M-V": {"on_each_member's_sign": {"agree": 4, "disagree": 0}, "on_each_pair's_order": {"agree": 5, "disagree": 0, "too_close_to_tell": 1}, "mean_difference": -5.95, "mean_absolute_difference_as_percent_of_the_mean_size": 20.1, "mean_absolute_difference_in_changes_between_members_as_percent_of_their_mean_size": 6.4}, "LC-ωPBE-D3(BJ) against ωB97M-V": {"on_each_member's_sign": {"agree": 4, "disagree": 0}, "on_each_pair's_order": {"agree": 5, "disagree": 0, "too_close_to_tell": 1}, "mean_difference": -2.8, "mean_absolute_difference_as_percent_of_the_mean_size": 9.5, "mean_absolute_difference_in_changes_between_members_as_percent_of_their_mean_size": 1.9}, "ωB97M-V in C-PCM against ωB97M-V": {"on_each_member's_sign": {"agree": 4, "disagree": 0}, "on_each_pair's_order": {"agree": 5, "disagree": 0, "too_close_to_tell": 1}, "mean_difference": 1.22, "mean_absolute_difference_as_percent_of_the_mean_size": 8.2, "mean_absolute_difference_in_changes_between_members_as_percent_of_their_mean_size": 7.9}}}]}